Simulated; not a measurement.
{"formula": "Li2Cr2Si4O11", "space_group": "P-1", "property": "altermagnetism and spin splitting", "method": {"name": "r²SCAN+U (U = 1 eV on Cr)", "program": "dft", "known_error": "Its classing of a given order agreed with a second analysis for all 137 antiferromagnets in our tests, so it is as sure as the calculated order and structure."}, "notes": ["The remaining notes are on the crystal's structure and ground state.", "In our tests on oxides, the gap in r²SCAN with a U missed measured ones by 0.5 eV on average, and was about as often too wide as too narrow.", "r²SCAN+U can choose the wrong magnetic order, or give one to a crystal that really has none."], "caution": "The crystal's structure or ground state is in some doubt; see the notes after the results.", "values": {"is_altermagnet": false, "largest_spin_moment_within_a_sphere_μB": 3.06}, "structure": {"cell": {"a": 7.077, "b": 7.774, "c": 8.685, "alpha": 97.53, "beta": 103.1, "gamma": 109.86}, "sites": [["Li", "2i", 0.1308, 0.2798, 0.2084], ["Li", "2i", 0.3375, 0.7528, 0.8447], ["Cr", "2i", 0.1369, 0.8924, 0.5946], ["Cr", "2i", 0.3872, 0.1137, 0.3858], ["Si", "2i", 0.0167, 0.7133, 0.2114], ["Si", "2i", 0.2604, 0.113, 0.9648], ["Si", "2i", 0.2793, 0.4758, 0.6055], ["Si", "2i", 0.4485, 0.7116, 0.2296], ["O", "2i", 0.1051, 0.2328, 0.9471], ["O", "2i", 0.1138, 0.8928, 0.3602], ["O", "2i", 0.1496, 0.4632, 0.745], ["O", "2i", 0.1519, 0.3104, 0.4459], ["O", "2i", 0.1691, 0.913, 0.8368], ["O", "2i", 0.1937, 0.6416, 0.1691], ["O", "2i", 0.3238, 0.1103, 0.1507], ["O", "2i", 0.3315, 0.6873, 0.5867], ["O", "2i", 0.4298, 0.1007, 0.6277], ["O", "2i", 0.4803, 0.2495, 0.9331], ["O", "2i", 0.5011, 0.4599, 0.7059]], "relaxed_in": "r²SCAN+U (U = 1 eV on Cr)", "starting_structure": "a calculated one from the Materials Project"}, "ground_state": {"method": "r²SCAN+U", "program": "dft", "energy_above_hull_meV_per_atom": 51, "magnetic_order": "antiferromagnetic"}, "notes_on_the_results": {"notes": ["In the calculated order, spins are opposed in all of the Cr1–Cr2 pairs at 3.10 Å and in all of the Cr1–Cr1 pairs at 3.28 Å. An element's sites are numbered as they come in the structure. The real crystal's pattern can be another.", "It isn't an altermagnet, since a translation takes one spin's atoms to the other's, which makes the two spins' bands the same at every k-point. None of the orders that were searched is one.", "The remaining notes are on the crystal's structure and ground state.", "The lowest calculated mixture of competing phases rests on the fitted energy of Cr, with which that metal's compounds are usually off by 0.1 eV for each of its atoms, and seldom by over 0.3. Alloys and other metal-rich compounds of Cr are left out in r²SCAN+U, and one of them might lower the mixture."]}}